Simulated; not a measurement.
{"formula": "Y8CuZn2", "space_group": "C2/m", "property": "Bader charges", "method": {"name": "r²SCAN, with Bader's analysis of the density", "program": "our DFT code", "known_error": "In our tests on over 100 crystals, our DFT code's and VASP's mean charges of an element differed by 0.01 e in the median, and by about 0.3 e at most, in perchlorates, where our DFT code's match a calculation with all the electrons."}, "notes": ["Sites are numbered by element in the order of the structure's list, and are given only where an element's atoms differ by 0.05 e or more.", "A Bader charge is not an oxidation state: in a salt it's usually smaller, and in an alloy it also counts how the atoms share the space.", "Our own script averages the atoms' charges, and gives any maximum of the density on a bond between two like atoms of a non-metal or metalloid to those atoms.", "Electrons between the atoms, as in an electride, count as an atom's unless the density has a maximum there."], "caution": "The crystal's structure or ground state is in some doubt; see the notes after the results.", "values": {"mean_charges_e": {"Y": 0.98, "Cu": -2.73, "Zn": -2.56}, "charges_of_unlike_sites_e": {"Y1": 0.75, "Y2": 1.18, "Y3": 1.0, "Y4": 0.99}, "mean_basin_volumes_Å3": {"Y": 22.9, "Cu": 37.8, "Zn": 37.6}}, "structure": {"cell": {"a": 17.837, "b": 5.123, "c": 6.777, "beta": 106.96}, "sites": [["Y", "4i", 0.0901, 0, 0.4477], ["Y", "4i", 0.1642, 0, 0.9752], ["Y", "4i", 0.2998, 0, 0.6774], ["Y", "4i", 0.4716, 0, 0.2128], ["Cu", "2a", 0, 0, 0], ["Zn", "4i", 0.3159, 0, 0.2732]], "relaxed_in": "r²SCAN", "starting_structure": "a calculated one from the Alexandria database"}, "ground_state": {"method": "r²SCAN", "program": "our DFT code", "energy_above_hull_meV_per_atom": 53, "magnetic_order": "ferromagnetic", "kind_of_order_is_decided_in_this_method": false}, "notes_on_the_results": {"notes": ["The remaining notes are on the crystal's structure and ground state.", "The magnetic order is undecided, since a rougher run with opposed spins, which are slight within the atomic spheres, ended near or below parallel spins and wasn't followed up. DFT often gives a metal weak moments that the real one lacks, so this one's may not be real."]}, "run_times": {"this_property": ["Our DFT code, r²SCAN single point with Bader charges (11 atoms, 320 k-points, spin-polarised): 68 s on 16 vCPUs (AMD EPYC)."]}}